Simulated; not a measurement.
{"formula": "Sc2Rh3Au3", "space_group": "Pmmm", "property": "electric field gradients and quadrupole couplings", "method": {"name": "r²SCAN", "program": "dft", "known_error": "These runs use's own PAW data, which differ from the ground state's."}, "notes": ["The gradients are for atoms at rest. Vzz is the tensor's principal value of largest size. A coupling is the size of eQVzz/h, for the isotope's tabulated quadrupole moment Q (Stone, IAEA, INDC(NDS)-0833, 2021). A site's number counts its element's sites in the structure's order.", "Spin–orbit coupling is left out, which can move the gradients at and beside Au. In our tests it moved some heavy elements' by next to nothing, and Bi's in Bi₂Se₃ by over half."], "caution": "Some of these results are doubtful; see the notes after them.", "values": {"sites": {"Sc": {"Vzz_1e21_V_per_m2": 0.44, "asymmetry": 0.01, "isotope": "45Sc", "quadrupole_coupling_size_MHz": 2.36, "highest_NQR_line_MHz": 0.505}, "Rh1": {"Vzz_1e21_V_per_m2": -5.24, "asymmetry": 0.85}, "Rh2": {"Vzz_1e21_V_per_m2": -3.79, "asymmetry": 0.28}, "Rh3": {"Vzz_1e21_V_per_m2": 5.26, "asymmetry": 0.83}, "Au1": {"Vzz_1e21_V_per_m2": -12.8, "asymmetry": 0.9, "Vzz_axis": "along a", "isotope": "197Au", "quadrupole_coupling_size_MHz": 169, "highest_NQR_line_MHz": 95.4}, "Au2": {"Vzz_1e21_V_per_m2": -9.81, "asymmetry": 0.6, "Vzz_axis": "along c", "isotope": "197Au", "quadrupole_coupling_size_MHz": 130, "highest_NQR_line_MHz": 68.6}}}, "structure": {"cell": {"a": 4.043, "b": 4.091, "c": 7.784}, "sites": [["Sc", "2q", 0, 0, 0.2365], ["Rh", "1b", 0.5, 0, 0], ["Rh", "1d", 0.5, 0, 0.5], ["Rh", "1e", 0, 0.5, 0], ["Au", "1g", 0, 0.5, 0.5], ["Au", "2t", 0.5, 0.5, 0.2452]], "relaxed_in": "r²SCAN", "starting_structure": "a calculated one from the Alexandria database"}, "ground_state": {"method": "r²SCAN", "program": "dft", "energy_above_hull_meV_per_atom": 0, "magnetic_order": "none"}, "notes_on_the_results": {"notes": ["By Löwdin's projections in the DFT code, Au1's d orbitals hold 9.63 electrons, and dxy + dx²−y² − (dxz + dyz)/2 − dz² is −0.01, with z along the axis of Vzz; Au2's d orbitals hold 9.59 electrons, and dxy + dx²−y² − (dxz + dyz)/2 − dz² is −0.01, with z along the axis of Vzz. These counts move charge from anions to cations, so they compare only between sites with like neighbours, and to about 0.03 electron. A positive imbalance makes Vzz more positive, but uneven p orbitals, which aren't counted, often outweigh it.", "The gradient at Au1 and Au2 is less sure than the known error says. Those of linear gold(I) were 11 to 38% too small, and those of square-planar gold(III) up to 1.9 mm/s off, most of all where the measured one is near zero.", "At Sc, Rh1, Rh2 and Rh3, a coarser mesh of k-points may change the gradient by up to a quarter, or by 0.04 × 10²¹ V/m² where it is small.", "Where the asymmetry is near 1, Vzz's sign and axis say little."]}, "run_times": {"this_property": ["r²SCAN single point with electric field gradients (8 atoms, 3,060 k-points): 2.8 min on 4 vCPUs (Intel Xeon).", "r²SCAN single point with electric field gradients on a coarser k-mesh as a check (8 atoms, 1,452 k-points): 42 s on 4 vCPUs (Intel Xeon).", "r²SCAN single point (8 atoms, 700 k-points): 34 s on 4 vCPUs (AMD EPYC).", "Together these used 16 vCPU-minutes."]}}